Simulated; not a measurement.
{"formula": "SrYCuSe2S", "space_group": "Cmcm", "property": "infrared spectrum", "method": {"name": "r²SCAN, from the harmonic vibrations at Γ and the Born charges", "program": "dft", "known_error": "In our tests of r²SCAN on 200 measured infrared and Raman lines of 41 crystals, half of the frequencies were within 1.6% and nine in ten within 7%, soft ones worst, but no intensity was compared with a measurement."}, "notes": ["By symmetry, the optical modes are 5Ag + 4B1g + B2g + 5B3g, seen in Raman spectra alone; 6B1u + 6B2u + 4B3u, seen in infrared spectra alone; and 2Au, seen in neither.", "Only a few kinds of bond are examined in naming a mode's motion, so it may also stretch others.", "The lines are at their harmonic, transverse frequencies. Stability away from Γ wasn't calculated. Intensities are areas, averaged over directions and for a mole of the formula as it's written. A relative one has the largest as 100, and is null where symmetry forbids the line. Brackets give the direction of the field that is absorbed. Only the main shares of the kinetic energy are given.", "The remaining notes are on the crystal's structure and ground state.", "r²SCAN puts Cu's and Ag's filled d levels too high, so such a compound's gap is typically 0.6 to 1.1 eV too narrow, and can close."], "caution": "Some of these results are doubtful; see the notes after them.", "values": {"infrared_active_lines": 16, "strongest_line_cm-1": 158, "its_intensity_km_per_mol": 409, "total_intensity_km_per_mol": 1699, "highest_polar_longitudinal_frequency_cm-1": 304, "lines": [{"frequency_cm-1": 63, "symmetry": "B1u (∥ c)", "relative_intensity": 4, "raman_active": false, "kinetic_energy": "Sr 34%, Se 32%, Y 24%"}, {"frequency_cm-1": 68, "symmetry": "Au", "relative_intensity": null, "raman_active": false, "kinetic_energy": "Se 59%, Y 41%"}, {"frequency_cm-1": 70, "symmetry": "B1g", "relative_intensity": null, "raman_active": true, "kinetic_energy": "Cu 64%, Sr 24%"}, {"frequency_cm-1": 76, "symmetry": "Ag", "relative_intensity": null, "raman_active": true, "kinetic_energy": "Cu 45%, Sr 28%, Se 19%"}, {"frequency_cm-1": 79, "symmetry": "B3u (∥ a)", "relative_intensity": 0, "raman_active": false, "kinetic_energy": "Cu 77%"}, {"frequency_cm-1": 79, "symmetry": "B3g", "relative_intensity": null, "raman_active": true, "kinetic_energy": "Sr 64%, Se 30%"}, {"frequency_cm-1": 90, "symmetry": "B1g", "relative_intensity": null, "raman_active": true, "kinetic_energy": "Sr 61%, Cu 30%"}, {"frequency_cm-1": 97, "symmetry": "B3g", "relative_intensity": null, "raman_active": true, "kinetic_energy": "Cu 54%, Se 25%, Sr 21%"}, {"frequency_cm-1": 99, "symmetry": "B2u (∥ b)", "relative_intensity": 7, "raman_active": false, "kinetic_energy": "Cu 47%, Se 31%"}, {"frequency_cm-1": 100, "symmetry": "B1u (∥ c)", "relative_intensity": 18, "raman_active": false, "kinetic_energy": "Sr 45%, Se 35%, Y 18%"}, {"frequency_cm-1": 103, "symmetry": "B3u (∥ a)", "relative_intensity": 2, "raman_active": false, "kinetic_energy": "Sr 73%, Y 20%"}, {"frequency_cm-1": 109, "symmetry": "Ag", "relative_intensity": null, "raman_active": true, "kinetic_energy": "Sr 65%, Se 18%, Cu 17%"}, {"frequency_cm-1": 111, "symmetry": "B1u (∥ c)", "relative_intensity": 10, "raman_active": false, "kinetic_energy": "Y 51%, Cu 23%, Se 19%"}, {"frequency_cm-1": 122, "symmetry": "B2u (∥ b)", "relative_intensity": 37, "raman_active": false, "kinetic_energy": "Sr 63%, Se 28%"}, {"frequency_cm-1": 133, "symmetry": "B2g", "relative_intensity": null, "raman_active": true, "kinetic_energy": "Se 100%"}, {"frequency_cm-1": 140, "symmetry": "B1g", "relative_intensity": null, "raman_active": true, "kinetic_energy": "Se 87%"}, {"frequency_cm-1": 148, "symmetry": "B2u (∥ b)", "relative_intensity": 0, "raman_active": false, "kinetic_energy": "Y 49%, Se 30%, Cu 18%"}, {"frequency_cm-1": 152, "symmetry": "B3g", "relative_intensity": null, "raman_active": true, "kinetic_energy": "Se 74%"}, {"frequency_cm-1": 154, "symmetry": "Au", "relative_intensity": null, "raman_active": false, "kinetic_energy": "Y 59%, Se 41%"}, {"frequency_cm-1": 158, "symmetry": "B1u (∥ c)", "relative_intensity": 44, "raman_active": false, "kinetic_energy": "Cu 43%, Se 41%, Y 15%", "motion": "stretches Cu–Se"}, {"frequency_cm-1": 158, "symmetry": "B3u (∥ a)", "relative_intensity": 100, "raman_active": false, "kinetic_energy": "Y 52%, Se 44%"}, {"frequency_cm-1": 165, "symmetry": "Ag", "relative_intensity": null, "raman_active": true, "kinetic_energy": "Se 87%"}, {"frequency_cm-1": 181, "symmetry": "Ag", "relative_intensity": null, "raman_active": true, "kinetic_energy": "Se 68%, Cu 28%", "motion": "stretches Cu–Se"}, {"frequency_cm-1": 185, "symmetry": "B3g", "relative_intensity": null, "raman_active": true, "kinetic_energy": "Se 69%, Cu 31%", "motion": "stretches Cu–Se"}, {"frequency_cm-1": 196, "symmetry": "B2u (∥ b)", "relative_intensity": 0, "raman_active": false, "kinetic_energy": "Se 40%, Y 33%"}, {"frequency_cm-1": 197, "symmetry": "B1u (∥ c)", "relative_intensity": 4, "raman_active": false, "kinetic_energy": "Y 56%, Se 34%"}, {"frequency_cm-1": 211, "symmetry": "B2u (∥ b)", "relative_intensity": 34, "raman_active": false, "kinetic_energy": "Y 66%, Se 31%"}, {"frequency_cm-1": 220, "symmetry": "B1g", "relative_intensity": null, "raman_active": true, "kinetic_energy": "S 91%", "motion": "stretches Cu–S"}, {"frequency_cm-1": 222, "symmetry": "B3u (∥ a)", "relative_intensity": 39, "raman_active": false, "kinetic_energy": "S 90%", "motion": "stretches Cu–S"}, {"frequency_cm-1": 243, "symmetry": "Ag", "relative_intensity": null, "raman_active": true, "kinetic_energy": "S 89%"}, {"frequency_cm-1": 245, "symmetry": "B2u (∥ b)", "relative_intensity": 25, "raman_active": false, "kinetic_energy": "S 82%"}, {"frequency_cm-1": 257, "symmetry": "B1u (∥ c)", "relative_intensity": 90, "raman_active": false, "kinetic_energy": "S 82%, Y 15%"}, {"frequency_cm-1": 291, "symmetry": "B3g", "relative_intensity": null, "raman_active": true, "kinetic_energy": "S 98%"}]}, "structure": {"cell": {"a": 4.041, "b": 13.399, "c": 10.32}, "sites": [["Sr", "4c", 0, 0.2613, 0.25], ["Y", "4a", 0, 0, 0], ["Cu", "4c", 0, 0.5253, 0.25], ["Se", "8f", 0, 0.3586, 0.5661], ["S", "4c", 0, 0.9294, 0.25]], "relaxed_in": "r²SCAN", "starting_structure": "a calculated one from the Open Quantum Materials Database"}, "ground_state": {"method": "r²SCAN", "program": "dft", "energy_above_hull_meV_per_atom": 0, "magnetic_order": "none"}, "notes_on_the_results": {"notes": ["The second strongest line, at 257 cm⁻¹, is 90% as strong as the strongest, so a small error could make them change places.", "The Born charges, as means over directions and each element's atoms, are 2.81 for Sr, 3.72 for Y, 0.43 for Cu, −2.29 for Se and −2.37 for S. A line's dipole needn't follow from the mean Born charges, since their principal values run from 2.38 to 4.46 for Y and from −3.10 to −1.92 for S."]}, "run_times": {"this_property": ["r²SCAN DFPT Γ-point phonons, permittivity and Born charges with their ground state (12 atoms, 81 k-points, further k-points of its own for the field's response): 82 s on 16 vCPUs (AMD EPYC)."]}}